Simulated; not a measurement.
{"formula": "NaAgMnBr4", "space_group": "Imma", "property": "magnetic ground state among collinear orders", "method": {"name": "r²SCAN+U+rVV10 (U = 1.7 eV on Mn)", "program": "dft", "known_error": "On oxides and halides with a U in our tests, it told rightly whether a magnet has a net moment or is an antiferromagnet in 158 of 184, missed measured ordered moments by 0.3 μB on average, and gave an order to 10 of 11 that really have none. Its competing phases and elements may have used any of our builds. Put on one zero, their energies agreed within 0.13 meV per atom in nine of ten, but about one magnetic run in fifty ended in another state."}, "notes": ["The moments are spins alone, and a site's is that within a sphere whose radius is about 0.4 of its atom's shortest bond.", "In our tests on five chlorides and bromides, the gap in r²SCAN with a U was up to 1.5 eV too narrow."], "caution": "Some of these results are doubtful; see the notes after them.", "structure": {"cell": {"a": 8.194, "b": 8.202, "c": 11.54}, "sites": [["Na", "4c", 0.25, 0.25, 0.25], ["Ag", "4a", 0, 0, 0], ["Mn", "4e", 0, 0.25, 0.6263], ["Br", "8h", 0, -0.0007, 0.7529], ["Br", "8i", 0.2457, 0.25, 0.9979]], "relaxed_in": "r²SCAN+U+rVV10 (U = 1.7 eV on Mn)", "starting_structure": "a calculated one from the Alexandria database"}, "values": {"magnetic_order": "antiferromagnetic", "kind_of_order_is_decided_in_this_method": true, "net_moment_μB_per_formula_unit": 0.0, "site_moments_μB": {"Mn": [4.44, -4.44]}, "list_of_orders": [{"order": "the ground state's order (spins opposed in all of the Mn–Mn pairs at 4.99 Å and none at 5.03 Å)", "energy_meV_per_magnetic_atom": -1.8}, {"order": "spins opposed in half of the Mn–Mn pairs at 4.99 Å and all at 5.03 Å", "energy_meV_per_magnetic_atom": -1.7}, {"order": "spins opposed in all of the Mn–Mn pairs at 4.99 Å and half at 5.03 Å", "energy_meV_per_magnetic_atom": -1.6}, {"order": "spins opposed in half of the Mn–Mn pairs at 4.99 Å and half at 5.03 Å", "energy_meV_per_magnetic_atom": -1.5}, {"order": "parallel spins", "energy_meV_per_magnetic_atom": 0}]}, "ground_state": {"method": "r²SCAN+U+rVV10", "program": "dft", "energy_above_hull_meV_per_atom": 49}, "notes_on_the_results": {"notes": ["By their coarse meshes of k-points, the list's energies can be several meV off.", "Spins are opposed in all of the Mn–Mn pairs at 4.99 Å and in none at 5.03 Å. The spins form alternating (100) layers, 4.1 Å apart.", "This is the lowest state found from nine collinear starts. The list's distances and energies, per Mn, are from rougher runs with fewer k-points, on the structure relaxed from parallel spins. With the full k-points, and relaxed only where that promised a gain, this state lies 1.7 meV per Mn below parallel spins. Relaxing this order promised next to no gain, so its structure is the one to which the parallel start relaxed. The list leaves out further states, from −1.4 up."]}}